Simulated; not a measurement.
{"formula": "Na3VB6O13", "space_group": "P2_12_12_1", "property": "relaxed structure and ground state", "method": {"name": "LDA", "program": "dft", "in_general": "The crystal is relaxed with density functional theory in a plane-wave PAW code, using LDA, the local density approximation, with spin. DFT starts from a learned potential's guess (PET-MAD or PET-OMat) where that lies near the starting structure, and from the starting structure too where the guess goes far. A few collinear magnetic orders are tried wherever a moment survives, and the relaxation keeps the starting symmetry unless such an order lowers it. All this is at 0 K, for perfectly ordered crystals, without zero-point energy, spin–orbit coupling, a Hubbard U or long-range dispersion forces.", "caveats": ["Its PAW files were made for PBE, and in tests two programs' LDA formation energies typically differed by 0.01 eV per atom, and by 0.02 in oxides."]}, "values": {"volume_Å3_per_atom": 10.05, "density_g_per_cm3": 2.82, "formation_energy_eV_per_atom": -2.652, "band_gap_eV": 3.48, "least_direct_gap_eV": 3.48, "magnetic_order": "none"}, "structure": {"cell": {"a": 7.53, "b": 10.096, "c": 12.163}, "sites": [["Na", "4a", 0.1372, 0.0044, 0.015], ["Na", "4a", 0.2333, 0.2887, 0.2681], ["Na", "4a", 0.2461, 0.7254, 0.2662], ["V", "4a", 0.0483, 0.9909, 0.7449], ["B", "4a", 0.0396, 0.6293, 0.0805], ["B", "4a", 0.0399, 0.3711, 0.0792], ["B", "4a", 0.0932, 0.0011, 0.27], ["B", "4a", 0.1875, 0.2732, 0.509], ["B", "4a", 0.1897, 0.7266, 0.5081], ["B", "4a", 0.2358, 0.5014, 0.9444], ["O", "4a", 0.0259, 0.8467, 0.8057], ["O", "4a", 0.0282, 0.1178, 0.3078], ["O", "4a", 0.0461, 0.1039, 0.8421], ["O", "4a", 0.0345, 0.8839, 0.3108], ["O", "4a", 0.0977, 0.8414, 0.4988], ["O", "4a", 0.1217, 0.5003, 0.0454], ["O", "4a", 0.1053, 0.1556, 0.4932], ["O", "4a", 0.1296, 0.516, 0.8449], ["O", "4a", 0.1457, 0.3851, 0.4499], ["O", "4a", 0.1736, 0.729, 0.0804], ["O", "4a", 0.1771, 0.2733, 0.0836], ["O", "4a", 0.1636, 0.6207, 0.4391], ["O", "4a", 0.2268, 0.0014, 0.1932]], "relaxed_in": "LDA", "starting_structure": "a measured one from the Crystallography Open Database", "before_relaxation": {"space_group": "P2_12_12_1", "cell": {"a": 7.736, "b": 10.188, "c": 12.57}, "sites": [["Na", "4a", 0.1306, 0.0018, 0.0246], ["Na", "4a", 0.2315, 0.2884, 0.2622], ["Na", "4a", 0.236, 0.721, 0.2615], ["V", "4a", 0.0479, 0.9927, 0.7483], ["B", "4a", 0.0315, 0.6298, 0.0751], ["B", "4a", 0.0324, 0.3701, 0.0746], ["B", "4a", 0.096, 0.0005, 0.2776], ["B", "4a", 0.1987, 0.2742, 0.5053], ["B", "4a", 0.1994, 0.726, 0.5051], ["B", "4a", 0.225, 0.5015, 0.9411], ["O", "4a", 0.0269, 0.8519, 0.8116], ["O", "4a", 0.0315, 0.117, 0.3147], ["O", "4a", 0.0365, 0.1083, 0.8386], ["O", "4a", 0.0358, 0.884, 0.3163], ["O", "4a", 0.108, 0.8393, 0.4981], ["O", "4a", 0.11, 0.4998, 0.0392], ["O", "4a", 0.1118, 0.1585, 0.4954], ["O", "4a", 0.124, 0.5103, 0.8428], ["O", "4a", 0.1614, 0.3841, 0.4459], ["O", "4a", 0.1652, 0.7283, 0.0754], ["O", "4a", 0.1669, 0.2728, 0.077], ["O", "4a", 0.1709, 0.6195, 0.4392], ["O", "4a", 0.2247, 0.0007, 0.2017]]}}, "measured": ["The calculation began from the structure of COD 4502270 (Fan et al., Crystal Growth & Design, 2009, doi:10.1021/cg900877h)."], "notes_on_the_results": {"notes": ["Relaxed Na₃VB₆O₁₃: space group P2_12_12_1, 92 atoms in the primitive cell, 10.05 Å³ per atom, 2.82 g/cm³", "Neighbours: Na1 has 9 O at 2.27 to 3.12 Å [3 more O at 3.68 to 3.77 Å]. Na2 has 7 O (6 at 2.29 to 2.50 and 1 at 2.92 Å) [1 more O at 3.04 Å]. Na3 has 8 O at 2.32 to 2.93 Å [1 more O at 3.26 Å]. V has 4 O (2 at 1.64, 1 at 1.75 and 1 at 1.81 Å) [VO₄ tetrahedron, uneven bonds, angles 103 to 120°]. B1, B2 and B6 have 4 O at 1.43 to 1.50 Å. B3, B4 and B5 have 3 O at 1.35 to 1.37 Å. O1 and O3 have 1 V at 1.64 Å and 3 Na (2 at 2.32 to 2.50 and 1 at 2.92 to 3.12 Å). O2, O4, O9 and O12 have 2 B at 1.36 to 1.46 Å (121 to 124° apart) and 2 Na at 2.32 to 2.61 Å. O5 and O7 have 2 B at 1.35 to 1.44 Å (127° apart) and 1 Na at 2.54 Å. O6 has 3 B at 1.50 Å. O8 and O13 have 1 B at 1.37 to 1.46 Å, 1 V at 1.75 to 1.81 Å (B–O–V 117 to 158°) and 2 Na (1 at 2.27 to 2.41 and 1 at 2.78 to 2.93 Å). O10 and O11 have 2 B at 1.36 to 1.43 Å (120 to 122° apart) and 2 Na (1 at 2.29 to 2.33 and 1 at 2.86 to 2.90 Å). The shortest Na–B distance is 2.85 Å, Na–V 3.16 Å and Na–Na 3.69 Å.", "DFT ends in this structure both from the starting structure and from a learned potential's guess.", "Formation energy: −2.652 eV per atom, from bcc Na (space group Im-3m), bcc V (space group Im-3m), α-rhombohedral B (space group R-3m) and O₂ molecules.", "Magnetism: no moments survive from a start with parallel spins.", "Band gap (LDA): 3.48 eV, direct, at Γ."]}, "run_times": {"this_calculation": ["The learned potential PET-OMat, first guess at the structure, which DFT may not use (92 atoms): 46 s on 4 vCPUs (AMD EPYC).", "LDA single point, 3 runs (92 atoms): from 32 s (12 k-points, spin-polarised) to 2.2 min (54 k-points) on 16 vCPUs (Intel Xeon), summing to 3.3 min.", "LDA relaxation, 2 runs (92 atoms): 27 s (8 k-points, 7 steps) and 46 s (12 k-points, 9 steps) on 16 vCPUs (Intel Xeon).", "LDA single point with band energies, 2 runs (92 atoms, 12 k-points): 63 s (bands at 45 k-points) and 67 s (bands at 4 k-points) on 16 vCPUs (Intel Xeon).", "Together these used 1.8 vCPU-hours."]}}